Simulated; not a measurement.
{"formula": "Y2MgCBi", "space_group": "P4/mmm", "property": "orbital make-up of the electronic states", "method": {"name": "r²SCAN, with Löwdin's projections of the states", "program": "our DFT code", "known_error": "In our tests on 61 crystals, our DFT code and VASP agreed within 0.05 eV on a centre and 1 point on a share nine times in ten, but another choice of orbitals often changes a share by 10 to 60% of itself, and typically moves a centre by 0.1 eV, or by 0.3 for an early metal's d and 0.7 for a metal's p."}, "notes": ["Our DFT code projects the states on free atoms' orbitals, made orthogonal by Löwdin's method, and our own script averages over energy, so counts and shares are approximate.", "A shell's centre is the mean energy of the middle 80% of its filled states, over all its element's atoms, and its marks are the means around their 10% and 90% points. Its count includes its share of the bonds, so a formally empty shell has one too.", "Energies are from the Fermi level, and states are counted down to −17 eV. A shell may have gaps between its marks, so its centre is a mean and needn't be a level. Weight in a distant band can pull a mark far out, and the centre too.", "Densities of states are of both spins, and are converged to about 5%, except beside narrow peaks and in dips. Those at the Fermi level are averaged over about 0.1 eV, so beside a steep edge they take in its tail.", "The rest of the states lies in shells that aren't named, such as most elements' outer s, or in no orbital, as between the atoms. Most metals' empty p shells aren't projected on, so their neighbours' counts and shares take in part of that weight.", "The d shell of Y is wide enough to take in part of the neighbours' states, so its weight in the filled states and at the Fermi level can be too high.", "These states are calculated without spin–orbit coupling, which would split Bi 6p."], "values": {"filled_shells": {"Y 4d": {"electrons_per_atom": 2.1, "centre_eV": null, "lower_mark_eV": null, "upper_mark_eV": -0.5}, "C 2p": {"electrons_per_atom": 3.7, "centre_eV": -2.81, "lower_mark_eV": -4.7, "upper_mark_eV": -1.6}, "Bi 6s": {"electrons_per_atom": 1.6, "centre_eV": -11.93, "lower_mark_eV": -12.2, "upper_mark_eV": -10.6}, "Bi 6p": {"electrons_per_atom": 3.9, "centre_eV": -3.54, "lower_mark_eV": -5.0, "upper_mark_eV": -2.2}}, "states_at_the_fermi_level_per_eV_per_atom": 0.34, "mean_states_per_eV_per_atom_in_ranges_from_the_fermi_level": {"−1.5 to 0 eV": 0.18, "−0.3 to 0 eV": 0.29, "0 to 0.3 eV": 0.46, "0 to 1.5 eV": 0.75}, "shares_at_the_fermi_level_percent": {"Y 4d": 73, "C 2p": 7, "Bi 6p": 4, "Bi 6s": 1, "the rest": 15}, "states_at_the_fermi_level_per_eV_per_atom_of_its_element": {"Y 4d": 0.63, "C 2p": 0.11, "Bi 6s": 0.02, "Bi 6p": 0.064}}, "structure": {"cell": {"a": 4.988, "c": 4.401}, "sites": [["Y", "2e", 0, 0.5, 0.5], ["Mg", "1a", 0, 0, 0], ["C", "1b", 0, 0, 0.5], ["Bi", "1c", 0.5, 0.5, 0]], "relaxed_in": "r²SCAN", "starting_structure": "a calculated one from the Alexandria database"}, "ground_state": {"method": "r²SCAN", "program": "our DFT code", "energy_above_hull_meV_per_atom": 42, "magnetic_order": "none"}, "notes_on_the_results": {"notes": ["Part of Y 4d lies far down, among the s bands, which pull its lower mark down to −8.7 eV, and can pull its centre too, which comes out at −3.14 eV, so neither is given as a value.", "Within 1.5 eV of the Fermi level the density of states, per eV and atom and averaged over about 0.1 eV, is highest (1.08) at +0.90 eV. Within 1.5 eV of the Fermi level it is lowest (0.11) at −1.10 eV."]}, "run_times": {"this_property": ["Our DFT code, r²SCAN single point with density of states (5 atoms, 392 k-points, 2,535-point k-mesh for the density of states): 21 s on 4 vCPUs (AMD EPYC)."]}}